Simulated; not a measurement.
{"formula": "NiTa2Te2O10", "space_group": "P-1", "property": "magnetic ground state among collinear orders", "method": {"name": "r²SCAN+U (U = 2.4 eV on Ni)", "program": "dft", "known_error": "On oxides and halides with a U in our tests, it told rightly whether a magnet has a net moment or is an antiferromagnet in 158 of 184, missed measured ordered moments by 0.3 μB on average, and gave an order to 10 of 11 that really have none. Its competing phases and elements may have used any of our builds. Put on one zero, their energies agreed within 0.13 meV per atom in nine of ten, but about one magnetic run in fifty ended in another state."}, "notes": ["The moments are spins alone, and a site's is that within a sphere whose radius is about 0.4 of its atom's shortest bond.", "The values with spin–orbit coupling rest on a further run, with no atom moved and the spins started along c. All the others leave it out.", "In our tests on oxides of divalent Mn or Ni, the gap in r²SCAN with a U was mostly too narrow, by up to 1.8 eV."], "caution": "Some of these results are doubtful; see the notes after them.", "values": {"magnetic_order": "antiferromagnetic", "kind_of_order_is_decided_in_this_method": true, "net_moment_μB_per_formula_unit": 0.0, "site_moments_μB": {"Ni": [1.72, -1.72]}, "with_spin_orbit": {"sizes_of_spin_moments_μB": {"Ni": 1.72}}, "without_it_on_the_same_k_points": {"sizes_of_spin_moments_μB": {"Ni": 1.72}}, "list_of_orders": [{"order": "the ground state's order (spins opposed in none of the Ni–Ni pairs at 4.97 Å, all at 6.53 Å and all at 6.57 Å)", "energy_meV_per_magnetic_atom": -3.9}, {"order": "spins opposed in all of the Ni–Ni pairs at 4.97 Å, all at 6.53 Å and none at 6.57 Å", "energy_meV_per_magnetic_atom": -3.3}, {"order": "spins opposed in none of the Ni–Ni pairs at 4.97 Å, all at 6.53 Å and none at 6.57 Å", "energy_meV_per_magnetic_atom": -2.0}, {"order": "spins opposed in none of the Ni–Ni pairs at 4.97 Å, none at 6.53 Å and all at 6.57 Å", "energy_meV_per_magnetic_atom": -2.0}, {"order": "parallel spins", "energy_meV_per_magnetic_atom": 0}]}, "structure": {"cell": {"a": 4.971, "b": 6.533, "c": 6.574, "alpha": 83.94, "beta": 71.57, "gamma": 68.77}, "sites": [["Ni", "1a", 0, 0, 0], ["Ta", "2i", 0.3518, 0.3853, 0.871], ["Te", "2i", 0.2727, 0.2024, 0.4042], ["O", "2i", 0.0161, 0.3009, 0.0343], ["O", "2i", 0.2766, 0.4017, 0.5978], ["O", "2i", 0.3068, 0.9679, 0.6686], ["O", "2i", 0.3261, 0.8723, 0.1617], ["O", "2i", 0.3993, 0.4135, 0.1776]], "relaxed_in": "r²SCAN+U (U = 2.4 eV on Ni)", "starting_structure": "a calculated one from the Open Quantum Materials Database"}, "ground_state": {"method": "r²SCAN+U", "program": "dft", "energy_above_hull_meV_per_atom": 24}, "notes_on_the_results": {"notes": ["By their coarse meshes of k-points, the list's energies can be several meV off.", "Spins are parallel out to 4.97 Å, and opposed in all of the Ni–Ni pairs at 6.53 Å and in all at 6.57 Å. The spins form alternating (0 1 −1) layers, 4.4 Å apart.", "This is the lowest state found from nine collinear starts. The list's distances and energies, per Ni, are from rougher runs with fewer k-points, on the structure relaxed from parallel spins. With the full k-points, and relaxed only where that promised a gain, this state lies 3.9 meV per Ni below parallel spins. Relaxing this order promised next to no gain, so its structure is the one to which the parallel start relaxed. The list leaves out further states, from −1.9 up."]}}